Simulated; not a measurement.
{"formula": "SrCo(SeO4)2", "space_group": "R-3", "property": "lattice thermal conductivity", "of": {"temperature_K": 600}, "method": {"name": "the phonons' Boltzmann equation with three-phonon, four-phonon and isotope scattering but none by spins, and wave-like tunnelling between branches, on forces from r²SCAN+U", "program": "The DFT code, phono3py 4.13 and FourPhonon 1.3, with our own scripts for the force constants", "known_error": "In our tests near 300 K, some in PBEsol, crystals that were too anharmonic for this method or had imaginary modes came out at 0.3 to 4 times the measured value."}, "notes": ["The crystal is taken as perfectly ordered, and any mixing of its elements on one kind of site, as in a solid solution, would usually lower the conductivity, and greatly if their masses differ widely.", "The forces are those of the ferromagnetic state that was calculated, at 0 K. Heat that the spins carry is left out, and so is their scattering of phonons. That scattering would lower the lattice's part, above all where the spins are disordered. In our test at 300 K, MnF₂, MnO and MnTe, and NiO and Fe₂O₃ with a U, came out at 0.7 to 1.4 times their measured conductivities, but Cr₂O₃ at 3.4 times.", "An element's sites are numbered in the order in which the structure lists them.", "Wavevectors q are in the reciprocal axes of the conventional cell.", "The remaining notes are on the crystal's structure and ground state.", "In our tests on oxides, the gap in r²SCAN with a U missed measured ones by 0.5 eV on average, and was about as often too wide as too narrow.", "r²SCAN+U can choose the wrong magnetic order, or give one to a crystal that really has none."], "caution": "Some of these results are doubtful; see the notes after them.", "values": {"conductivity_W_per_m_K": null}, "structure": {"cell": {"a": 4.963, "c": 21.615}, "sites": [["Sr", "3a", 0, 0, 0], ["Co", "3b", 0, 0, 0.5], ["Se", "6c", 0, 0, 0.2451], ["O", "6c", 0, 0, 0.3214], ["O", "18f", -0.0013, 0.3191, 0.224]], "relaxed_in": "r²SCAN+U (U = 2.3 eV on Co)", "starting_structure": "a calculated one from the Alexandria database"}, "ground_state": {"method": "r²SCAN+U", "program": "dft", "energy_above_hull_meV_per_atom": 51, "magnetic_order": "ferromagnetic", "kind_of_order_is_decided_in_this_method": false}, "notes_on_the_results": {"notes": ["The conductivity isn't settled, since at 600 K the calculated widths of its phonons are on average 10.2% of their frequencies, and we trust this perturbation theory only up to 8%. Without four-phonon scattering, whose calculated rates are unsure once they are so high, the mean width would be 6.4%. The fitted force constants give no imaginary phonon.", "The solution itself came to 0.96 W/(m K), as a mean over directions. That and the figures below may be far off, and count as no values. In our tests, crystals that were too anharmonic mostly came out at 0.4 to 0.9 times their measured conductivities, but CuI at 4 times. The force constants were fitted to the forces in 118 randomly displaced supercells, with Born charges found by perturbation theory with PBEsol+U, on the crystal as relaxed in that, with a U of 3.32 eV on Co.", "By direction, the solution came to 0.99 W/(m K) in the plane of a and b, and 0.90 along c.", "The heat capacity is 2.94 MJ/(m³ K). In displacements as large as classical thermal motion's, the cubic forces are 21% of the harmonic ones. The strongest bonds set that figure, which says little of a loosely held atom. Over all the modes, most of which carry little heat, the phonons' widths are on average 10.2% of their frequencies, and would be 6.4% without four-phonon scattering. Four-phonon collisions make 29% of the scattering of those that carry the heat.", "Half of the heat is carried by phonons below 54 cm⁻¹, and nine tenths below 263, in a spectrum that reaches 904 and whose widest gap runs from 476 to 816. Half is carried by free paths of over 2.0 nm, in modes that hold 1.2% of the heat capacity. Half is carried by phonons that are faster than 2.1 km/s, and half by those that live longer than 0.98 ps. These medians follow whichever modes still carry the heat, so more scattering can raise them.", "By frequency, in steps of 50 cm⁻¹ from zero, the shares of the heat are 45, 21, 12, 7, 4, 3, 1, 2 and 3%, with 3% above 450. By branch, counted from the lowest at each wavevector, the first 6 carry 21, 21, 19, 2, 4 and 3%, and the other 30 together 31%.", "These are the 8 modes with the largest shares of the heat on this mesh of 729 wavevectors, each with its number of equivalent wavevectors, its frequency, speed and lifetime, and their joint share: branch 3 at q = (1/9, 0, 0), ×6, 43 cm⁻¹, 4.8 km/s, 1.8 ps, 4.0%; branch 2 at q = (1/9, 0, 0), ×6, 25 cm⁻¹, 3.2 km/s, 3.8 ps, 3.8%; branch 1 at q = (1/9, 0, 0), ×6, 23 cm⁻¹, 3.0 km/s, 4.2 ps, 3.7%; branch 3 at q = (0, 1/9, 1/3), ×6, 46 cm⁻¹, 4.4 km/s, 2.1 ps, 3.2%; branch 3 at q = (0, 0, 1/3), ×2, 21 cm⁻¹, 4.0 km/s, 11 ps, 3.0%; branch 3 at q = (1/9, 0, 1/3), ×6, 52 cm⁻¹, 4.8 km/s, 1.3 ps, 2.5%; branch 1 at q = (1/9, 0, 1/3), ×6, 23 cm⁻¹, 2.1 km/s, 6.1 ps, 2.1%; branch 2 at q = (1/9, 0, 1/3), ×6, 24 cm⁻¹, 2.4 km/s, 4.6 ps, 2.1%. The modes nearest Γ also stand for the longer waves that the mesh misses, so their shares, and those of the lowest frequencies, depend on the mesh. The four-phonon rates are sampled at random, so the lifetime and share of a mode that is scattered mostly that way can be far off.", "It would be 24% higher without four-phonon scattering, the same with one isotope of each element, and the same by relaxation times. Tunnelling between modes gives 52% of it, or 0.50 W/(m K), which is left out of the shares of the heat above. Our own correction for the longest sound waves, which phono3py's mesh samples poorly, gives 6% of the conductivity. In grains of 100 nm, whose walls scatter every phonon, it is 0.94 W/(m K), or 98% as much. That includes 0.50 W/(m K) of tunnelling, which was calculated again with the walls' scattering added to the modes' widths. Of the heat in those grains, tunnelling aside, half is carried below 58 cm⁻¹ and nine tenths below 274, and the lowest three branches carry 58%. With tunnelling, the conductivity within such a grain is 0.97 W/(m K) along a, 0.97 along b and 0.88 along c. Tunnelling isn't calculated again for the mean values without four-phonon scattering and with one isotope of each element, but is held at 0.50 W/(m K).", "By the fitted force constants, the lowest optical mode at Γ is 81 cm⁻¹, moving the atoms mostly perpendicular to c, with 68% of its kinetic energy on Sr and 20% on O (12% on O1); and the lowest mode of the waves that double the cell, at q = (0, 1/2, 1), is 49 cm⁻¹, with 44% of its kinetic energy on Sr, 23% on O (11% on O1 and 11% on O2), 22% on Se and 11% on Co. A mode can be low because its atoms are heavy, so these shares needn't show which atom is held most loosely.", "At 600 K its phonons are strongly damped. Heat then also shifts their frequencies, which is left out, and can change the value by a third or more.", "A separate calculation of its harmonic spectrum, by frozen waves, found no imaginary mode at its own wavevectors.", "The remaining notes are on the crystal's structure and ground state.", "The magnetic order is undecided, since the lowest states are too close to rank with confidence."]}, "run_times": {"this_property": ["Drawing of randomly displaced supercells: 2 s on 4 vCPUs (AMD EPYC).", "r²SCAN+U single point, 108 runs (spin-polarised): from 13 s (60 atoms, 6 k-points) to 37 s (60 atoms, 2×2×2 k-mesh) on 16 vCPUs, summing to 38 min.", "r²SCAN+U single point, 14 runs (36 atoms, spin-polarised): from 35 s (6 k-points) to 56 s (2×2×2 k-mesh) on 4 vCPUs (AMD EPYC), summing to 11 min.", "PBEsol+U single point, 5 runs (12 atoms, spin-polarised): from 7 s (32 k-points, light settings) to 19 s (256 k-points) on 4 vCPUs (AMD EPYC), summing to 51 s.", "PBEsol+U search for the lowest filling of the orbitals, 2 runs (12 atoms, 25 k-points, spin-polarised, light settings): 5 to 16 s each on 4 vCPUs (AMD EPYC).", "PBEsol+U relaxation (12 atoms, 81 k-points, spin-polarised, 6 steps): 17 s on 4 vCPUs (AMD EPYC).", "PBEsol+U single point with band energies (12 atoms, 256 k-points, bands at 68 k-points, spin-polarised): 12 s on 16 vCPUs (AMD EPYC).", "PBEsol+U single point with band energies (12 atoms, 256 k-points, bands at 22 k-points, spin-polarised): 22 s on 4 vCPUs (AMD EPYC).", "PBEsol+U DFPT permittivity and Born charges with their ground state (12 atoms, 108 k-points, further k-points of its own for the field's response, spin-polarised): 24 s on 16 vCPUs (AMD EPYC).", "phono3py and FourPhonon, phonon Boltzmann transport with three-phonon scattering and randomly sampled four-phonon processes, after a fit of force constants to given forces (12 atoms, 729 three-phonon q-points): 5.3 min on 16 vCPUs (AMD EPYC).", "Together these used 13 vCPU-hours."]}}